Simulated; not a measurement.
{"subject": "Diffusion of one O adatom on bare InP(110)", "series": ["Adatoms on bare InP(110), in which the adatom changes", "O adatoms on bare faces of compounds and semiconductors, in which the substrate changes"], "substrate": "The cell has In₃₀P₃₀ and one adatom, in 12.49 × 11.77 Å at 90°, and is 24.3 Å high. The slab was cut from the bulk crystal, with 5 atomic layers and a bare, relaxed back. The lowest 2 are held. Its lattice constants are r²SCAN+rVV10's. The clean slab was relaxed in each semilocal method, also from one random shake, which found nothing lower by over 0.02 eV.", "method": {"r²SCAN+rVV10": "Plane-wave PAW in the DFT code, with a cutoff of 570 eV (the middle of a smooth one), 2 × 2 k-points shifted off Γ, Gaussian smearing of 0.01 eV extrapolated to zero, and a dipole correction. Spin is collinear, with a free moment. Each site and saddle is converged to 0.03 eV/Å on DFT's own forces, and each saddle's DFT curvature along its path is negative or nearly zero, unless a doubt says otherwise. Forces had an SCF tolerance of 1e-6 eV an atom, which is looser than the default. Each energy had the default, and the program's search for lower electronic states.", "rev-vdW-DF2": "Converged in the same way in the same cell, with a cutoff of 510 eV. Its points began at r²SCAN+rVV10's, and it had no search of its own for other sites or paths.", "PBEsol": "Converged in the same way in the same cell, with a cutoff of 510 eV. Its points began at r²SCAN+rVV10's, and it had no search of its own for other sites or paths.", "HSE06+D3(BJ)": "Single points on r²SCAN+rVV10's structures, at 510 eV, with the search for lower electronic states. D3 has its published weights, under which its coefficients can jump along a path, so the barriers are HSE06's without it. Only each route's highest saddle was repeated.", "search": "The learned potential PET-MAD-S v1.6.0, corrected to this case's 233 r²SCAN+rVV10 points, proposed the structures. From 17 unlike places it found 12 sites and traced 37 paths between sites. Exchange with the surface's atoms isn't covered. Every energy here is DFT's, but which sites a saddle joins, and the stability of each point in other directions, rest on that corrected potential. Its last rounds also let routes stop at minima beneath the surface that lie above the lowest site, and those then count among its sites.", "left_out": "The energies have no zero-point or thermal part, and no spin–orbit coupling. The cell is neutral, and the surface has no defects but those named."}, "known_errors": ["Against 87 measured barriers on flat faces, mostly of metals, r²SCAN+rVV10's median error is 26% (0.08 eV), more often too high than too low, which misses our mark of 20%. Between cases that share an adatom or a substrate and differ by over 0.1 eV, it has the right order in 169 of 186 pairs, with a mean error of 47% of the mean difference. The measurements have errors too, and those of different laboratories sometimes differ severalfold. Only 9 of them aren't on metals (Ge(001), Si(001), TiO2(110), graphene), and there the median error is 31% (0.09 eV), or 26% in PBEsol.", "Against 26 measured adsorption energies of metal atoms, nearly all on metals, r²SCAN+rVV10's median error is 26% (0.53 eV; always guessing the measured median gives 15%), and it binds too strongly in 21. That misses our mark of 10%.", "A harder search from other starts, begun on another potential, was made for 19 random cases of this sort (4 slower ones, on the less symmetric faces above all, had not ended, and may do worse). It changed 1 of 18 barriers by over 0.03 eV (+0.12 eV), and 3 more had a value in only one of the searches. Rearranged structures are only met by chance, and it met one over 0.1 eV below the usual search's lowest in 4 of those cases. In one its lowest site was 0.1 eV (3%) lower.", "Thicker or wider slabs of this sort weren't tried with an adatom."], "meanings": "An adsorption energy is from the clean slab and the free atom, and is negative where the atom binds. A barrier for hopping is the highest saddle on the lowest route that was found from the adatom's lowest site to a copy of it, less that site's energy. A structure counts as rearranged, and not as a site, if an atom of the slab has left its place, or if the adatom lies over 2 Å below where it would touch the slab from above (by covalent radii).", "energies_eV": {"barrier for hopping, in any other direction": {"r²SCAN+rVV10": 2.22, "rev-vdW-DF2": 1.907, "PBEsol": 1.867, "HSE06": 2.487}, "adsorption energy": {"r²SCAN+rVV10": -4.541, "rev-vdW-DF2": -4.888, "PBEsol": -5.166, "HSE06+D3(BJ)": -4.324}}, "not_found": ["r²SCAN+rVV10 has no barrier for hopping in the easiest direction, as it didn't converge on a saddle at the top of the path."], "agreement_between_methods": ["The adsorption energy spans 0.842 eV among these 4 methods, or 18% of their mean size.", "They agree on the sign of each energy that more than one of them gives."], "rates_per_second": {"about": "At 25, 100, 250 and 400 °C, for crossing one copy of that saddle from the site that its barrier counts from, by transition-state theory with no tunnelling or recrossing. Every method takes r²SCAN+rVV10's prefactors, which treat the adatom alone, on a held slab, as a quantum harmonic oscillator. The prefactors haven't been checked against measurements, and an error of 0.1 eV in a barrier changes a rate 49-fold at 25 °C and 5.6-fold at 400 °C.", "hopping, in any other direction": {"prefactor": "1.3e13, 1.1e13, 9.1e12, 8.4e12 (from vibrations of 4.2, 5.1 and 26.9 THz at the site, and 6.5 and 12.0 THz across the saddle)", "r²SCAN+rVV10": "3.8e-25, 1.1e-17, 3.7e-9, 2.0e-4", "rev-vdW-DF2": "7.5e-20, 1.9e-13, 3.9e-6, 4.4e-2", "PBEsol": "3.5e-19, 6.5e-13, 9.4e-6, 8.9e-2", "HSE06": "1.2e-29, 2.8e-21, 1.0e-11, 2.0e-6", "fastest_over_slowest": "3.0e10, 2.4e8, 9.4e5, 4.4e4"}}, "routes_in_r²SCAN+rVV10": {"barrier for hopping, in any other direction": "The route runs across the [1-10] chains. On the corrected potential the route has 4 moves, of 1.4, 2.7, 3.9 and 3.6 Å, and advances by (0.0, -5.9) Å. It stops at a minimum beneath the surface. "}, "sites_and_saddles_in_r²SCAN+rVV10": {"lowest site": {"nearest_neighbours_A": "1 P at 1.51", "height_over_the_clean_slab's_outermost_atom_A": 0.98, "most_displaced_atom_of_the_slab": "In, by 0.15 Å", "adatom's_Bader_charge_e": -1.43, "adatom's_Hirshfeld_moment_muB": 0.0, "highest_filled_and_lowest_empty_level_at_the_sampled_k_points_from_the_vacuum_eV": {"r²SCAN+rVV10": [-5.69, -4.01], "HSE06+D3(BJ)": [-5.94, -3.85]}, "atoms_around_the_adatom_A": "O 0.00 0.00 0.00; P 0.00 -1.06 -1.07; In 0.00 0.24 -3.33; In -2.19 -2.29 -1.54; In 2.19 -2.30 -1.54; P 2.07 1.73 -3.29; P -2.07 1.73 -3.29"}, "saddle of the hop in another direction": {"energy_over_the_lowest_site_eV": 2.22, "nearest_neighbours_A": "1 P at 1.82, 1 P at 1.86, 1 In at 2.59", "height_over_the_clean_slab's_outermost_atom_A": -0.41, "most_displaced_atom_of_the_slab": "P, by 0.72 Å", "adatom's_Bader_charge_e": -1.26, "adatom's_Hirshfeld_moment_muB": 0.0, "highest_filled_and_lowest_empty_level_at_the_sampled_k_points_from_the_vacuum_eV": {"r²SCAN+rVV10": [-5.23, -4.37], "HSE06+D3(BJ)": [-5.29, -4.21]}, "adatom's_rough_share_of_the_motion_along_the_path": 0.72, "atoms_around_the_adatom_A": "O 0.00 0.00 0.00; P 0.87 -1.59 0.21; P -0.69 0.45 -1.67; In -0.79 2.46 -0.10; In 1.39 -0.93 -2.23; In -0.97 -3.25 -0.27; In -2.89 -0.85 -1.79; P -3.06 -2.09 0.45; P 3.38 0.63 -1.98; P 1.28 3.78 0.42; In 3.30 2.48 -0.26"}, "other site 1": {"energy_over_the_lowest_site_eV": 0.011, "nearest_neighbours_A": "1 P at 1.59, 1 In at 2.06", "height_over_the_clean_slab's_outermost_atom_A": -0.86, "most_displaced_atom_of_the_slab": "In, by 0.73 Å", "adatom's_Bader_charge_e": -1.47, "adatom's_Hirshfeld_moment_muB": 0.0, "highest_filled_and_lowest_empty_level_at_the_sampled_k_points_from_the_vacuum_eV": {"r²SCAN+rVV10": [-5.54, -3.74]}, "atoms_around_the_adatom_A": "O 0.00 0.00 0.00; P -0.01 -0.66 -1.45; In -0.01 1.95 0.65; In 2.09 -2.09 -1.41; In -2.11 -2.08 -1.41; In -0.01 0.94 -3.47; P 2.25 2.91 0.93; P -2.27 2.90 0.93; P 2.09 -3.28 0.87; P -2.11 -3.28 0.87"}, "other site 2": {"energy_over_the_lowest_site_eV": 0.055, "nearest_neighbours_A": "1 P at 1.60, 1 In at 2.05", "height_over_the_clean_slab's_outermost_atom_A": 0.51, "most_displaced_atom_of_the_slab": "In, by 0.56 Å", "adatom's_Bader_charge_e": -1.44, "adatom's_Hirshfeld_moment_muB": 0.0, "highest_filled_and_lowest_empty_level_at_the_sampled_k_points_from_the_vacuum_eV": {"r²SCAN+rVV10": [-5.46, -3.89]}, "atoms_around_the_adatom_A": "O 0.00 0.00 0.00; P 1.03 1.20 -0.24; In -1.68 -0.35 -1.14; In 3.08 0.05 -1.15; In 0.89 2.33 -2.62; P -3.37 1.28 -0.51; P -1.20 -2.00 -2.91"}, "other site 3, beneath the surface": {"energy_over_the_lowest_site_eV": 0.06, "place": "beneath the surface", "nearest_neighbours_A": "1 P at 1.59, 1 In at 2.09", "height_over_the_clean_slab's_outermost_atom_A": -2.99, "most_displaced_atom_of_the_slab": "In, by 0.77 Å", "adatom's_Bader_charge_e": -1.5, "adatom's_Hirshfeld_moment_muB": 0.0, "highest_filled_and_lowest_empty_level_at_the_sampled_k_points_from_the_vacuum_eV": {"r²SCAN+rVV10": [-5.6, -3.78]}, "atoms_around_the_adatom_A": "O 0.00 0.00 0.00; P -0.22 -0.49 -1.50; In -0.32 1.49 1.43; In 1.90 -1.86 -1.43; In 1.67 -1.29 2.32; In -2.41 -1.81 -1.42; P 1.80 2.75 0.81; P -0.34 -0.17 3.37; In -2.37 -1.31 2.40; P -2.43 2.70 0.77; In -0.28 1.11 -3.55; P 1.77 -3.23 0.71; P -2.37 -3.21 0.72; In 3.83 1.18 0.80; P 3.88 -0.25 -1.37"}}, "clean_surface": {"band_edges_on_a_Γ_centred_2x2_mesh_from_the_vacuum_eV": {"r²SCAN+rVV10": [-5.41, -4.07], "HSE06+D3(BJ)": [-5.6, -3.91]}, "the_same_at_the_k_points_of_the_adatom's_runs,_which_can_miss_the_edges": {"r²SCAN+rVV10": [-5.66, -3.79], "HSE06+D3(BJ)": [-5.86, -3.61]}}, "free_atom": {"moment_muB": {"r²SCAN+rVV10": 2.0, "rev-vdW-DF2": 2.0, "PBEsol": 2.0, "HSE06+D3(BJ)": 2.0}}, "run_times": ["r²SCAN+rVV10 relaxation of a clean slab (60 atoms): 77 s on 16 vCPUs (AMD EPYC).", "search for sites and paths on the learned potential PET-MAD-S v1.6.0 (61 atoms): 250 s on 8 vCPUs (AMD EPYC).", "r²SCAN+rVV10 single points that steer the search in the DFT code, 29 runs (61 atoms): 94 to 647 s each on 16 vCPUs (AMD EPYC, AMD EPYC 9755, Intel Xeon, Intel Xeon 6975P-C, Intel Xeon Platinum 8375C).", "search for sites and paths on the learned potential PET-MAD-S v1.6.0, corrected to the DFT points so far, 9 runs (61 atoms): 373 to 1,313 s each on 8 vCPUs (AMD EPYC, Intel Xeon).", "r²SCAN+rVV10 points that settle a minimum, and its search for lower states, in the DFT code, 7 runs (61 atoms): 162 to 716 s each on 16 vCPUs (AMD EPYC, Intel Xeon).", "r²SCAN+rVV10 points that settle a saddle, and its search for lower states, in the DFT code, 25 runs (61 atoms): 335 to 5,453 s each on 16 vCPUs (AMD EPYC, Intel Xeon).", "search for sites and paths on the learned potential PET-MAD-S v1.6.0, corrected to the DFT points so far, 8 runs (61 atoms): 387 to 954 s each on 16 vCPUs (AMD EPYC, Intel Xeon).", "r²SCAN+rVV10 single point of a clean slab, with the search for lower states, in the DFT code (60 atoms): 81 s on 16 vCPUs (AMD EPYC).", "r²SCAN+rVV10 states of a free atom in the DFT code (1 atoms): 51 s on 8 vCPUs (AMD EPYC).", "r²SCAN+rVV10 single point of a clean slab, for its band edges, in the DFT code (60 atoms): 9 s on one H200.", "r²SCAN+rVV10 single points for the adatom's vibrations in the DFT code, 2 runs (61 atoms): 223 to 239 s each on 16 vCPUs (AMD EPYC 9755).", "rev-vdW-DF2 relaxation of a clean slab, 2 runs (60 atoms): 17 to 62 s each on 16 vCPUs (AMD EPYC).", "rev-vdW-DF2 single point of a clean slab, with the search for lower states, in the DFT code (60 atoms): 66 s on 16 vCPUs (AMD EPYC).", "rev-vdW-DF2 states of a free atom in the DFT code (1 atoms): 38 s on 8 vCPUs (AMD EPYC).", "rev-vdW-DF2 points that settle a minimum, and its search for lower states, in the DFT code (61 atoms): 141 s on 16 vCPUs (AMD EPYC).", "rev-vdW-DF2 points that settle a saddle, and its search for lower states, in the DFT code (61 atoms): 419 s on 16 vCPUs (AMD EPYC 9755).", "PBEsol relaxation of a clean slab, 2 runs (60 atoms): 11 to 44 s each on 16 vCPUs (AMD EPYC).", "PBEsol single point of a clean slab, with the search for lower states, in the DFT code (60 atoms): 98 s on 16 vCPUs (AMD EPYC 9755).", "PBEsol states of a free atom in the DFT code (1 atoms): 16 s on 8 vCPUs (AMD EPYC).", "PBEsol points that settle a minimum, and its search for lower states, in the DFT code (61 atoms): 366 s on 16 vCPUs (Intel Xeon).", "PBEsol points that settle a saddle, and its search for lower states, in the DFT code (61 atoms): 318 s on 16 vCPUs (AMD EPYC 9755).", "HSE06+D3(BJ) single point of a clean slab, with the search for lower states, in the DFT code (60 atoms): 36 s on one H100.", "HSE06+D3(BJ) states of a free atom in the DFT code (1 atoms): 41 s on 8 vCPUs (AMD EPYC).", "HSE06+D3(BJ) single point of a clean slab, for its band edges, in the DFT code (60 atoms): 9 s on one H200.", "HSE06+D3(BJ) single points, with the search for lower states, in the DFT code (61 atoms): 53 s on one H100."]}